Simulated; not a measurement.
{"material": "La3Pd5Si", "space_group": "Imma (74)", "method": "Plane-wave PAW DFT in our DFT code, on a perfect, fully ordered crystal, which may really be disordered, or stable only at another pressure or temperature. The main method, r²SCAN, relaxed it at 0 K within its space group, and searched its primitive cell for a lower electronic or magnetic state. Its Fermi surface is in r²SCAN, PBEsol, LAK (the meta-GGA of Lebeda, Aschebrock and Kümmel), HSE06 and r²SCAN with spin–orbit coupling, all from that structure and any moments, with no further search. Spin–orbit coupling is left out unless it's named. The interpolated bands were cut into sheets at a row of energies, for a thermal mean at 295 K, and Chambers's formula was summed over the electrons' semiclassical orbits on them, without magnetic breakdown. Except in any section on phonons, the scattering isn't calculated. Every state is assumed to have either the same mean free path λ or the same relaxation time, whose size then cancels from the weak-field Hall coefficient. In r²SCAN, PBEsol, LAK, HSE06 and r²SCAN with spin–orbit coupling the sheets are the program's coarser ones, since the run with the usual ones failed. The Hall tensors for assumed scattering in r²SCAN, PBEsol, LAK, HSE06 and r²SCAN with spin–orbit coupling, at 295 K, and any bands' parts of them, come instead from further runs, in which our own code summed the weak-field limit of Chambers's formula over the sheets' triangles, with no orbits. Those sheets were cut at the usual accuracy, though in LAK and r²SCAN with spin–orbit coupling without the program's optional refinement.", "definitions": "The Hall tensor R is that of E = (R B) × J, and is negative for electrons. Its mean is a third of its trace. The Hall density is 1/|eR|, from that mean, and counts the carriers only for a single round pocket. ρλ is the resistivity times an equal path, and its mean is that of the mean conductivity. The Hall mobility is the size of the mean R over the mean resistivity, so in an anisotropic metal it mixes directions. It's left out where the anisotropy is extreme, or puts it above the mobility for every choice of axes. The ballistic conductance is per area of the named plane. x lies along a, y in the plane of a and b, and z at right angles to both.", "tests": "Our tests, as shares of a Hall tensor's largest component (or of 0.5e-10 m³/C, if that is more), for assumed scattering: in the main method, finer meshes and sheets moved about 4,000 metals' tensors at 0 K by a median 0.3%, about one in 100 by over 10%, and the worst by 56%. Our own sum over the triangles stands in for the orbits where the usual sheets failed, where ρλ differs over tenfold between directions, or where the tensors at 0 and 295 K lie very far apart. In PBEsol, VASP with BoltzTraP2 repeated 131 cells of up to 8 atoms within a median 2.5% for equal paths and 5% for equal times, though a tenth were over about 20% off, and the worst 73%. The finer settings moved the mean transverse magnetoresistance at 100 T nm by a median 0.3% of itself and up to 20%, where it's over 0.001%. HSE06's k-mesh is twice as coarse as the others', and neither it nor the phonons' meshes were tested.", "lab_check": "Our Hall coefficients missed their lab check, which was fixed beforehand for equal paths. In 15 nonmagnetic compounds at room temperature, two of them silicides and none an aluminide, the main method's differed from the measured ones by a median 59%, with one sign wrong, and 5 of 14 elements' signs were wrong too. For equal times the compounds' differed by 57%, with no sign wrong. With the phonons' own scattering they differed by 39%, with no sign wrong, in the 14 that gave a value. Most of the measurements are of films or were read off figures, and three doubtful ones were left out. Other studies of three of our worst misses, which we looked for only afterwards, differ from those used by up to tenfold and lie nearer to ours, so these figures may overstate our errors up to twofold.", "doubts": ["Some of these results are doubtful; see the notes after them."], "with_the_phonons'_scattering": "Its phonons weren't calculated, so its stability is unchecked too.", "Hall_coefficient_at_295_K_for_assumed_scattering_1e-10_m3_C": {"r²SCAN": {"equal_mean_free_paths": {"field along a": -7.91, "field along b": -2.59, "field along c": -3.56, "mean": -4.69}, "equal_relaxation_times": {"field along a": -14.4, "field along b": -6.14, "field along c": -9.06, "mean": -9.86}}, "PBEsol": {"equal_mean_free_paths": {"field along a": -1.78, "field along b": -3.83, "field along c": -2.82, "mean": -2.81}, "equal_relaxation_times": {"field along a": -7.55, "field along b": -6.41, "field along c": -9.98, "mean": -7.98}}, "LAK": {"equal_mean_free_paths": {"field along a": -8.41, "field along b": -4.5, "field along c": -3.44, "mean": -5.45}, "equal_relaxation_times": {"field along a": -13.9, "field along b": -6.55, "field along c": -8.12, "mean": -9.53}}, "HSE06": {"equal_mean_free_paths": {"field along a": -6.79, "field along b": -7.5, "field along c": -4.53, "mean": -6.28}, "equal_relaxation_times": {"field along a": -12.7, "field along b": -9.81, "field along c": -8.43, "mean": -10.3}}, "r²SCAN with spin–orbit coupling": {"equal_mean_free_paths": {"field along a": -8.0, "field along b": -2.42, "field along c": -4.36, "mean": -4.92}, "equal_relaxation_times": {"field along a": -14.5, "field along b": -5.95, "field along c": -9.51, "mean": -10.0}}}, "its_mean_for_equal_paths": {"sign": "All 5 methods with a value have it negative, though they share that assumption.", "range_across_methods_1e-10_m3_C": 3.47, "as_percent_of_their_mean_size": 72.0}, "from_that_mean": {"r²SCAN": {"sign": "as of electrons", "Hall_density_1e22_per_cm3": 1.33, "Hall_density_per_atom": 0.28, "Hall_mobility_for_each_nm_of_path_cm2_V_s": 1.52}, "PBEsol": {"sign": "as of electrons", "Hall_density_1e22_per_cm3": 2.22, "Hall_density_per_atom": 0.468, "Hall_mobility_for_each_nm_of_path_cm2_V_s": 1.02}, "LAK": {"sign": "as of electrons", "Hall_density_1e22_per_cm3": 1.15, "Hall_density_per_atom": 0.241, "Hall_mobility_for_each_nm_of_path_cm2_V_s": 1.7}, "HSE06": {"sign": "as of electrons", "Hall_density_1e22_per_cm3": 0.994, "Hall_density_per_atom": 0.21, "Hall_mobility_for_each_nm_of_path_cm2_V_s": 2.05}, "r²SCAN with spin–orbit coupling": {"sign": "as of electrons", "Hall_density_1e22_per_cm3": 1.27, "Hall_density_per_atom": 0.267, "Hall_mobility_for_each_nm_of_path_cm2_V_s": 1.57}}, "by_band_in_r²SCAN_for_equal_paths": {"about": "The bands near the Fermi level, upwards in energy, but for those with next to no part. Two that a screw axis sticks together on a face of the zone count as one.", "bands": [{"percent_of_the_conductivity": 0.4, "part_of_the_mean_Hall_coefficient_1e-10_m3_C": 0.325}, {"percent_of_the_conductivity": 50.5, "part_of_the_mean_Hall_coefficient_1e-10_m3_C": 5.82}, {"percent_of_the_conductivity": 45.2, "part_of_the_mean_Hall_coefficient_1e-10_m3_C": -8.05}, {"percent_of_the_conductivity": 3.9, "part_of_the_mean_Hall_coefficient_1e-10_m3_C": -2.78}]}, "magnetoresistance": {"about": "The rise of the resistivity in a field, in % and to no finer than 0.001, for equal paths. It depends only on the field times the path. A mean is over fields and currents along x, y and z. These values have no lab check.", "transverse_mean": {"r²SCAN": {"100 T nm": 3.6, "1000 T nm": 82.0}, "PBEsol": {"100 T nm": 4.5, "1000 T nm": 100.0}, "LAK": {"100 T nm": 3.0, "1000 T nm": 72.0}, "HSE06": {"100 T nm": 3.0, "1000 T nm": 74.0}, "r²SCAN with spin–orbit coupling": {"100 T nm": 3.3, "1000 T nm": 80.0}}, "longitudinal_mean": {"r²SCAN": {"100 T nm": 1.7, "1000 T nm": 32.0}, "PBEsol": {"100 T nm": 2.2, "1000 T nm": 35.0}, "LAK": {"100 T nm": 1.5, "1000 T nm": 32.0}, "HSE06": {"100 T nm": 1.6, "1000 T nm": 31.0}, "r²SCAN with spin–orbit coupling": {"100 T nm": 1.5, "1000 T nm": 31.0}}, "in_r²SCAN_at_100_T_nm": {"field along x": {"current along x": 1.3, "current along y": 3.7, "current along z": 3.7}, "field along y": {"current along x": 2.3, "current along y": 1.9, "current along z": 4.4}, "field along z": {"current along x": 2.5, "current along y": 4.9, "current along z": 2.0}}}, "Fermi_surface": {"r²SCAN": {"rho_lambda_1e-16_ohm_m2": {"along a": 26.1, "along b": 33.5, "along c": 34.6, "mean": 30.9}, "mean_speed_1e5_m_s": 3.3, "ballistic_conductance_1e15_S_m2": {"(001)": 0.22, "(100)": 0.267, "(010)": 0.228, "(110)": 0.259, "(101)": 0.252, "(011)": 0.227, "(111)": 0.249}}, "PBEsol": {"rho_lambda_1e-16_ohm_m2": {"along a": 23.9, "along b": 31.1, "along c": 28.4, "mean": 27.5}, "mean_speed_1e5_m_s": 3.02, "ballistic_conductance_1e15_S_m2": {"(001)": 0.257, "(100)": 0.293, "(010)": 0.247, "(110)": 0.283, "(101)": 0.288, "(011)": 0.262, "(111)": 0.283}}, "LAK": {"rho_lambda_1e-16_ohm_m2": {"along a": 26.3, "along b": 34.1, "along c": 38.0, "mean": 32.0}, "mean_speed_1e5_m_s": 3.33, "ballistic_conductance_1e15_S_m2": {"(001)": 0.205, "(100)": 0.262, "(010)": 0.221, "(110)": 0.255, "(101)": 0.24, "(011)": 0.215, "(111)": 0.239}}, "HSE06": {"rho_lambda_1e-16_ohm_m2": {"along a": 24.8, "along b": 34.5, "along c": 34.9, "mean": 30.6}, "mean_speed_1e5_m_s": 3.94, "ballistic_conductance_1e15_S_m2": {"(001)": 0.218, "(100)": 0.276, "(010)": 0.223, "(110)": 0.265, "(101)": 0.256, "(011)": 0.227, "(111)": 0.252}}, "r²SCAN with spin–orbit coupling": {"rho_lambda_1e-16_ohm_m2": {"along a": 26.2, "along b": 34.6, "along c": 35.0, "mean": 31.3}, "mean_speed_1e5_m_s": 3.22, "ballistic_conductance_1e15_S_m2": {"(001)": 0.217, "(100)": 0.265, "(010)": 0.221, "(110)": 0.256, "(101)": 0.25, "(011)": 0.224, "(111)": 0.246}}}, "at_0_K": {"Hall_coefficient_1e-10_m3_C": {"r²SCAN": {"equal_mean_free_paths": {"field along a": -10.8, "field along b": -6.05, "field along c": -3.2, "mean": -6.67}, "equal_relaxation_times": {"field along a": -15.6, "field along b": -7.61, "field along c": -8.02, "mean": -10.4}}}, "largest_change_of_a_component_with_finer_meshes_and_sheets_in_r²SCAN": {"equal_mean_free_paths": {"1e-10_m3_C": 0.021, "percent_of_the_largest_component": 0.2}, "equal_relaxation_times": {"1e-10_m3_C": 0.083, "percent_of_the_largest_component": 0.5}}}, "copper_calculated_likewise": {"Hall_coefficient_at_295_K_1e-10_m3_C": {"with_the_phonons'_scattering": {"r²SCAN": -0.399, "PBEsol": -0.389, "RPBE": -0.477}, "equal_mean_free_paths": {"r²SCAN": -0.357, "PBEsol": -0.358, "LAK": -0.35, "HSE06": -0.375}, "equal_relaxation_times": {"r²SCAN": -0.452, "PBEsol": -0.453, "LAK": -0.444, "HSE06": -0.472}}, "transverse_magnetoresistance_at_100_T_nm_percent": {"r²SCAN": 0.027, "PBEsol": 0.027, "LAK": 0.027, "HSE06": 0.028}}, "structure_in_r²SCAN": {"conventional_cell": {"lengths_A": [7.4912, 13.2018, 7.6695], "angles_deg": [90.0, 90.0, 90.0]}, "primitive_vectors_A": [[-3.7456, 6.6009, 3.8348], [3.7456, -6.6009, 3.8348], [3.7456, 6.6009, -3.8348]], "fractional_sites": [["La", 0.882, 0.632, 0.25], ["La", 0.118, 0.368, 0.75], ["La", 0.318, 0.2693, 0.0487], ["La", 0.7206, 0.2693, 0.4513], ["La", 0.2794, 0.7307, 0.5487], ["La", 0.682, 0.7307, 0.9513], ["Pd", 0.5, 0.5, 0.5], ["Pd", 0.5, 0.0, 0.0], ["Pd", 0.0458, 0.1347, 0.3059], ["Pd", 0.3288, 0.7398, 0.1941], ["Pd", 0.6712, 0.8653, 0.4111], ["Pd", 0.9542, 0.2602, 0.0889], ["Pd", 0.9542, 0.8653, 0.6941], ["Pd", 0.6712, 0.2602, 0.8059], ["Pd", 0.3288, 0.1347, 0.5889], ["Pd", 0.0458, 0.7398, 0.9111], ["Si", 0.2887, 0.0387, 0.25], ["Si", 0.7113, 0.9613, 0.75]]}, "notes_on_the_results": {"doubts": ["In HSE06 the program warned of a possible lower state, with a gap or unpaired spins, though true metals can get that warning too. None was searched for."]}, "run_times": ["relaxation of the crystal in our DFT code, with no result as it ran out of memory: 1,537 s on 32 vCPUs (Intel Xeon).", "relaxation of the crystal in our DFT code, with no result as it ran out of memory: 2,308 s on 60 vCPUs (Intel Xeon).", "r²SCAN relaxation of the crystal, with a search for lower electronic states, in our DFT code (18 atoms): 168 s on 32 vCPUs (Intel Xeon).", "r²SCAN Fermi sheets at 295 K, with their orbits in a magnetic field, in our DFT code, in which at least one calculation stopped for want of memory: 754 s on 16 vCPUs (Intel Xeon).", "r²SCAN Fermi sheets at 295 K, with their orbits in a magnetic field, in our DFT code (18 atoms): 238 s on 16 vCPUs (AMD EPYC 9755).", "r²SCAN Fermi sheets at 0 K, with their orbits in a magnetic field, in our DFT code, 2 runs (18 atoms): 98 to 216 s each on 16 vCPUs (AMD EPYC).", "PBEsol Fermi sheets at 295 K, with their orbits in a magnetic field, in our DFT code, in which at least one calculation stopped for want of memory: 346 s on 16 vCPUs (AMD EPYC).", "PBEsol Fermi sheets at 295 K, with their orbits in a magnetic field, in our DFT code (18 atoms): 307 s on 16 vCPUs (Intel Xeon).", "LAK Fermi sheets at 295 K, with their orbits in a magnetic field, in our DFT code, in which at least one calculation stopped for want of memory: 563 s on 16 vCPUs (AMD EPYC 9755).", "LAK Fermi sheets at 295 K, with their orbits in a magnetic field, in our DFT code (18 atoms): 104 s on 16 vCPUs (AMD EPYC).", "HSE06 Fermi sheets at 295 K, with their orbits in a magnetic field, in our DFT code, in which at least one calculation stopped for want of memory: 554 s on 16 vCPUs (AMD EPYC).", "HSE06 Fermi sheets at 295 K, with their orbits in a magnetic field, in our DFT code (18 atoms): 227 s on 16 vCPUs (Intel Xeon).", "r²SCAN with spin–orbit coupling Fermi sheets at 295 K, with their orbits in a magnetic field, in our DFT code, in which at least one calculation stopped for want of memory: 464 s on 16 vCPUs (AMD EPYC 9755).", "r²SCAN with spin–orbit coupling Fermi sheets at 295 K, with their orbits in a magnetic field, in our DFT code (18 atoms): 332 s on 16 vCPUs (AMD EPYC).", "r²SCAN Fermi sheets at 295 K, for the sum over their triangles, in our DFT code (18 atoms): 2,269 s on 16 vCPUs (Intel Xeon).", "PBEsol Fermi sheets at 295 K, for the sum over their triangles, in our DFT code, 2 runs (18 atoms): 545 to 896 s each on 16 vCPUs (AMD EPYC).", "LAK Fermi sheets at 295 K, for the sum over their triangles, in our DFT code (18 atoms): 424 s on 16 vCPUs (AMD EPYC).", "HSE06 Fermi sheets at 295 K, for the sum over their triangles, in our DFT code, 2 runs (18 atoms): 364 to 2,649 s each on 16 vCPUs (AMD EPYC, Intel Xeon).", "r²SCAN with spin–orbit coupling Fermi sheets at 295 K, for the sum over their triangles, in our DFT code, in which at least one calculation stopped for want of memory: 236 s on 16 vCPUs (AMD EPYC).", "r²SCAN with spin–orbit coupling Fermi sheets at 295 K, for the sum over their triangles, in our DFT code (18 atoms): 255 s on 32 vCPUs (AMD EPYC)."]}